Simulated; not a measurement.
{"formula": "Sr2RhAg", "space_group": "Amm2", "property": "plasma frequency and Fermi velocity", "method": {"name": "r²SCAN", "program": "The DFT code and BoltzTraP2 26.3.1", "known_error": "In our tests on 28 metals, its plasma frequencies missed the measured ones by 13% in the median and were mostly too high, most of all in the magnets Fe and FeSn, at 1.7 and 2.6 times the measured."}, "notes": ["BoltzTraP2 interpolated the bands from 2121 irreducible k-points. The sums over the Fermi surface are at 300 K, without spin–orbit coupling. The plasma frequency is Drude's, unscreened. All electrons are taken to have one mean free path λ, which isn't calculated. Correlations that make electrons heavier are left out."], "caution": "Some of these results are doubtful; see the notes after them.", "structure": {"cell": {"a": 4.532, "b": 4.382, "c": 11.329}, "sites": [["Sr", "2a", 0, 0, 0], ["Sr", "2b", 0.5, 0, 0.2802], ["Rh", "2a", 0, 0, 0.7073], ["Ag", "2b", 0.5, 0, 0.5762]], "relaxed_in": "r²SCAN", "starting_structure": "a calculated one from the Alexandria database"}, "values": {"plasma_frequency_eV": 1.42, "rms_fermi_velocity_1e5_m_per_s": 3.0, "resistivity_times_mean_free_path_1e-16_ohm_m2": 84.4, "lowest_plasma_frequency_eV": 1.42, "highest_plasma_frequency_eV": 1.43, "resistivity_times_mean_free_path_along_best_axis_1e-16_ohm_m2": 69.7, "resistivity_times_mean_free_path_along_worst_axis_1e-16_ohm_m2": 102}, "ground_state": {"method": "r²SCAN", "program": "dft", "energy_above_hull_meV_per_atom": 48, "magnetic_order": "none"}, "notes_on_the_results": {"notes": ["The plasma frequency is 1.43 eV along c, 1.42 along b and 1.42 along a, with a root mean square of 1.42. On their own k-mesh, these sums have 0.24 states per eV and atom at the Fermi level.", "The resistivity times λ is 69.7 × 10⁻¹⁶ Ω m² along a, 87.8 along c and 102 along b, with a harmonic mean of 84.4.", "In this method it has few carriers, whose number rests on a slight overlap of the bands, so these figures are only rough."]}, "run_times": {"this_property": ["r²SCAN single point with band energies, 5 runs (4 atoms, 420 k-points): from 26 s (bands at 320 k-points) to 31 s (bands at 318 k-points) on 4 vCPUs, summing to 2.3 min.", "r²SCAN single point with band energies, 2 runs (4 atoms, 420 k-points): 13 s (bands at 770 k-points) and 24 s (bands at 2,121 k-points) on 16 vCPUs (Intel Xeon).", "BoltzTraP2, band interpolation and Boltzmann transport, 4 runs (4 atoms, 4 bands): from 5 s (132 irreducible k-points) to 27 s (2,121 irreducible k-points) on 4 vCPUs (AMD EPYC), summing to 42 s.", "Together these used 22 vCPU-minutes."]}}